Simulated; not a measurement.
{"fragment": "Al(acac)I2", "formula": "AlC5H7O2I2", "abbreviations": {"acac": "acetylacetonate, C5H7O2"}, "face": "CoAl(110)", "about": "Part of a network of reactions for the thermal atomic layer deposition of CoAl on itself. The slab was cut from the crystal at rev-vdW-DF2's lattice (a = 2.839 Å), and is 6.2 Å thick, with its lowest 50% of atoms held and Al and Co outermost. It's the face that NiAl and RhAl have lowest in rev-vdW-DF2, and its surface energy is 5% above that of CoAl's own lowest, (210), at the middle of the film's range of chemical potentials. In rev-vdW-DF2's tests of this slab with Cl, CO and an adatom, a finer k-mesh than the energies' moved an energy of adsorption by up to 0.02 eV (0.8%), a wider cell (where the site was the same) by 0.006 eV (0.3%), and more held layers by 0.04 eV (1.9%), where the percentages are of those energies' mean size. The clean slab has no moment in rev-vdW-DF2, but r²SCAN+rVV10 has a magnetic state that is 41 meV an atom lower, which isn't used.", "method": "Plane-wave PAW DFT. rev-vdW-DF2 made the structures and vibrations, from starts that learned potentials proposed, and r²SCAN+rVV10, optB88-vdW and RPBE are single points on those structures. optB88-vdW is close kin to rev-vdW-DF2, so their agreement shows little, and RPBE has no dispersion, so it binds large fragments too weakly. A star marks what is adsorbed. Each fragment is alone in its cell on a clean face, where a film that grows is crowded and rough. Energies are electronic, with no zero-point energy unless they say so. The slab is Al56Co56, with its lowest 56 atoms held, in a cell of 1.60 nm² by 25 Å, with a dipole correction. Its k-mesh is 2×2 shifted for structures and 2×2 shifted for energies, which are extrapolated from a Gaussian smearing of 0.2 eV. Each energy had a search for lower electronic states. rev-vdW-DF2's also tested for a magnet, and the other methods have spin only where it found one. Free molecules and solids were relaxed in rev-vdW-DF2 too, in cells and meshes of their own, and each method has one cutoff for them and the slab. Atoms count as bonded within 1.22 times the sum of their covalent radii plus 0.1 Å, and hollows of different stacking aren't told apart. Wavenumbers are with the slab held still, so by the reduced mass the stretch of a bond to one of its atoms is too low, by up to about half where that atom is much the lighter.", "search": "The learned potential PET-MAD relaxed 112 starts, which were made by docking it at random sites. It then tried 96 changes to the lowest. Another learned potential relaxed 144 more starts. DFT relaxed 4 of the proposed structures.", "known_errors": ["Against 9 binding energies of H, O and small molecules on Ru, Rh and Ir, derived from measurements, the mean absolute error was 0.33 eV (29% of the mean size) in rev-vdW-DF2, 0.49 (43%) in r²SCAN+rVV10, 0.33 (29%) in optB88-vdW and 0.29 (25%) in RPBE. In rev-vdW-DF2, all of them were too strong. RPBE's error is mostly that of NH₃ and two alkanes, which it binds too weakly or not at all. In rev-vdW-DF2, 7 differences between them of over 0.2 eV (0.61 on average) were 25% off, and 100% had the right sign. So rev-vdW-DF2 missed our pass mark (0.2 eV and 25%, with differences under 50% off and 85% right in sign). Trends between faces are barely tested. No measured case had a halogen, a precursor or a large ligand, or was on Mo or a compound.", "In all 26 whole reactions that were checked against tabulated enthalpies (of metal halides, carbonyls and RuO₄), all four methods put the way from the gaseous precursor to the film too far uphill, by a mean 1.6 to 1.9 eV a molecule (47% to 57% of the mean size). Their spread doesn't show this error, and how it's shared among the steps is unknown.", "A random 75 early fragments were searched again, about three times as hard and from another seed. In rev-vdW-DF2 that found a state over 0.1 eV lower (3% of a mean formation energy) in 6 of them, by at most 0.8 eV. The larger ones among them had had about 50 to 65 starts on PET-MAD, where later ones have 112."], "first_starts_that_became_something_else_on_PET-MAD": {"Al(acac)I* + I*": 47, "Al(acac)* + 2 I*": 17, "AlH(CH3C(O)CC(CH3)O)I* + I*": 2, "Al(CH3C(O)CC(CH3)O)I2* + H*": 2, "others": 1}, "in_rev-vdW-DF2": {"bonded": "Al to 2 Al and 2 Co; I to 2 Al and 2 Co (×2)", "bonds_to_the_slab_Å": {"Al1–Co(s)": [2.39, 2.39], "Al1–Al(s)": [2.86, 2.88], "I16–Co(s)": [2.57, 2.73], "I16–Al(s)": [3.08, 3.09], "I17–Co(s)": [2.57, 2.73], "I17–Al(s)": [3.08, 3.09]}, "own_bonds_Å": {"C2–C6": 1.49, "Al1–O7": 1.83, "C6–O7": 1.29, "C6–C8": 1.4, "C8–C10": 1.4, "C10–C11": 1.49, "Al1–O15": 1.83, "C10–O15": 1.29, "Al1–I16": 3.09, "Al1–I17": 3.09}, "bader_charge_e": 0.25, "bader_charges_e": {"Al1": 1.95, "C2": 0.02, "C6": 0.74, "O7": -1.32, "C8": -0.04, "C10": 0.73, "C11": 0.02, "O15": -1.31, "I16": -0.4, "I17": -0.4}, "work_function_eV": {"clean": 5.01, "with_it": 3.62}, "d_band_centre_of_the_bonded_atoms_when_clean_eV": -0.72, "largest_move_of_a_slab_atom_Å": 0.19, "wavenumbers_cm-1": "8i 26 34 37 45 68 79 102 105 107 112 120 124 148 160 163 232 263 358 382 414 523 536 605 643 686 786 939 941 1003 1009 1017 1024 1176 1285 1342 1348 1368 1414 1415 1429 1434 1527 1532 2950 2952 3003 3005 3059 3060 3125", "poses_and_their_eV_above_it_on_the_structures_mesh": [["Al to 2 Al and 2 Co; I to 2 Al and 2 Co (×2)", 0.0], ["Al to 2 Al and 1 Co; C to 1 Co (×3); O to 2 Al and 1 Co; I to 1 Co (×2)", 0.89], ["Al to 2 Al and 1 Co; C to 1 Co (×2); O to 1 Al; O to 2 Al and 1 Co; I to 2 Al and 2 Co; I to 1 Co", 1.15]], "structure_Å": "Al1 0.00 0.00 1.92; C2 1.54 -2.26 5.02; H3 2.59 -2.21 4.70; H4 1.15 -3.22 4.67; H5 1.49 -2.21 6.12; C6 0.78 -1.15 4.36; O7 0.82 -1.16 3.07; C8 0.08 -0.19 5.10; H9 0.09 -0.26 6.19; C10 -0.65 0.86 4.51; C11 -1.38 1.86 5.34; H12 -1.27 1.68 6.41; H13 -2.45 1.84 5.06; H14 -1.01 2.87 5.09; O15 -0.74 1.03 3.23; I16 2.49 1.80 2.17; I17 -2.53 -1.76 2.17; Al(s) -1.22 1.72 -0.05; Al(s) 1.19 -1.68 -0.07; Co(s) 1.15 0.85 0.00; Co(s) -1.18 -0.81 0.00; Al(s) 1.08 3.39 -0.07; Al(s) 3.52 -0.07 -0.07; Co(s) 3.41 2.44 -0.14; Al(s) -3.55 0.11 -0.07; Al(s) -1.12 -3.35 -0.07; Co(s) -3.44 -2.40 -0.14"}, "doubts": ["Some of these results are doubtful; see the notes after them."], "notes_on_the_results": {"doubts": ["In DFT 1 of its 4 starts didn't stay whole, and the lowest of those became Al(acac)I* + I*, so this minimum may be a high and short-lived one, whose energy is no guide to how strongly the face binds it."]}, "run_times": ["a search for a fragment's poses with the learned potential PET-MAD (129 atoms): 2,603 s on 16 vCPUs (AMD EPYC).", "relaxations with a learned potential, and not DFT (129 atoms): 34 s on one shared H100.", "rev-vdW-DF2 relaxation of a slab, 5 runs (112 to 129 atoms): 90 to 468 s each on 16 vCPUs (AMD EPYC).", "rev-vdW-DF2 single point on a slab, with a search for lower electronic states, 3 runs (112 to 129 atoms): 39 to 1,144 s each on 16 vCPUs (AMD EPYC).", "r²SCAN+rVV10 single point on a slab, with a search for lower electronic states, 2 runs (112 to 129 atoms): 229 to 304 s each on 16 vCPUs (AMD EPYC, Intel Xeon).", "optB88-vdW single point on a slab, with a search for lower electronic states, 2 runs (112 to 129 atoms): 59 to 65 s each on 16 vCPUs (AMD EPYC).", "RPBE single point on a slab, with a search for lower electronic states, 2 runs (112 to 129 atoms): 37 to 54 s each on 16 vCPUs (AMD EPYC).", "rev-vdW-DF2 force constants of an adsorbate by finite differences in the DFT code, 3 runs (129 atoms): 857 to 1,248 s each on 16 vCPUs (AMD EPYC)."]}